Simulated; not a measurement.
{"formula": "K2SrP4O12", "space_group": "I-4", "property": "spin–orbit splittings at the band edges", "method": {"name": "r²SCAN with spin–orbit coupling", "program": "dft", "known_error": "In our tests on 11 semiconductors with no atom heavier than tellurium, r²SCAN's split-off energies were typically 5% under the measured ones (in Carrier and Wei, arXiv:cond-mat/0403409), while its gaps are usually too narrow, and its spin splittings have had only one test against measurement (Sakano et al., arXiv:1205.3005)."}, "notes": ["The bands, and so the gap, were made self-consistent with spin–orbit coupling, with no atom moved.", "Coordinates of k are in the reciprocal axes of the conventional cell.", "The remaining notes are on the crystal's structure and ground state.", "The gap in r²SCAN is typically 20 to 30% too narrow, by our tests."], "structure": {"cell": {"a": 7.441, "c": 10.164}, "sites": [["K", "4e", 0, 0, 0.1737], ["Sr", "2c", 0, 0.5, 0.25], ["P", "8g", 0.1586, 0.2193, 0.5338], ["O", "8g", 0.0535, 0.8045, 0.5651], ["O", "8g", 0.1134, 0.6926, 0.0415], ["O", "8g", 0.1887, 0.7521, 0.3369]], "relaxed_in": "r²SCAN", "starting_structure": "a measured one from the Crystallography Open Database"}, "values": {"r²SCAN_gap_without_the_coupling_eV": 6.55, "r²SCAN_gap_with_the_coupling_eV": 6.54, "valence_top_at": "zone-boundary point k = (0.5, 0.5, 0.5)", "conduction_bottom_at": "Γ", "valence_spin_splitting_meV": 14, "conduction_spin_splitting_meV": 0, "conduction_spin_splitting_coefficient_α_eV_Å": "under 0.05"}, "ground_state": {"method": "r²SCAN", "program": "dft", "energy_above_hull_meV_per_atom": 0, "magnetic_order": "none"}, "notes_on_the_results": {"notes": ["Without the coupling, neither edge is a threefold level that lies clear of the other bands, so no split-off energy is given.", "Spins at the valence edge: the band's two branches lie 14 meV apart, with their spins along [0 0 1]. The edge is a valley away from the k-points at which time reversal makes them meet, so it has no Rashba coefficient. Of such points the band comes nearest to the edge at the zone-boundary point k = (0.5, 0, 0.5), 27 meV lower, near which its branches part by 2αk, with α of 0.05 eV Å along [2 −3 −1] and next to nothing across it.", "Spins at the conduction edge: the band's two branches lie within 1 meV of each other. Near Γ they have no splitting that is linear in k, or one with a coefficient under 0.05 eV Å."]}, "run_times": {"this_property": ["r²SCAN+SOC single point with band energies (19 atoms, 45 k-points, with a search for the band edges): 2.4 min on 16 vCPUs (AMD EPYC)."]}}